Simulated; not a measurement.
{"formula": "SrSb2", "space_group": "P2_1/m", "property": "Seebeck coefficient against doping and temperature", "of": {"carriers": "electrons"}, "method": {"name": "Boltzmann equation at a constant relaxation time, on r²SCAN's bands with spin–orbit coupling and without rVV10", "program": "The DFT code and BoltzTraP2 26.3.1", "known_error": "In our tests on six undoped semimetals at 300 K, it had the wrong sign in four, and missed the measured coefficients by 9 to 177 μV/K. In later tests with the DFT code on ScAs and WSi₂, whose bands overlap by over 1 eV, it had the right signs, and missed their small coefficients by up to 7 μV/K. In our tests on 18 doped crystals with gaps under 1 eV in r²SCAN, it missed 76 measured coefficients by 24 μV/K in the median, and nine in ten by under 100. Our checks add no k-points between the lines that a note describes, so a value can occasionally be off by several times what they show, above all where many bands cross near an edge, as in a supercell."}, "notes": ["Each mass is that of one parabolic band with as many electrons and the same conductivity or Seebeck coefficient. Those are of the electrons alone, and count the undoped crystal's own among them.", "The values without an axis are for grains of all orientations side by side. In so low a symmetry the axes are the conductivity's principal ones, which are found anew at each doping and temperature.", "While one sign of carrier conducts, the coefficient depends on how the relaxation time changes with energy, and not on its length. The second set of values has scattering in proportion to the density of states, which in doped crystals missed measurements by more, nearly always falling short, and sometimes had the wrong sign.", "Doping only moves the Fermi level in the static crystal's bands, which is crude at 10²¹ per cm³. Phonon drag and polarons are left out, and whether the crystal can be so doped or so heated isn't calculated."], "caution": "Some of these results are doubtful; see the notes after them.", "values": {"net_doping_per_cm3": [1e+18, 1e+19, 1e+20, 1e+21], "seebeck_coefficient_microvolt_per_K": {"300 K": [-25, -173, -174, -60], "600 K": [-42, -64, -185, -108], "900 K": [-54, -62, -123, -139]}, "seebeck_coefficient_with_scattering_by_density_of_states_microvolt_per_K": {"300 K": [50, 6, -42, -35], "600 K": [40, 36, -12, -58], "900 K": [32, 30, 10, -66]}, "seebeck_coefficient_by_axis_microvolt_per_K": {"best conducting": {"300 K": [23, -131, -173, -66], "600 K": [-23, -45, -181, -114], "900 K": [-40, -47, -114, -142]}, "second": {"300 K": [-64, -213, -181, -55], "600 K": [-63, -85, -192, -102], "900 K": [-81, -88, -142, -135]}, "third": {"300 K": [-116, -192, -153, -59], "600 K": [-48, -68, -173, -108], "900 K": [-27, -34, -99, -140]}}, "conductivity_over_relaxation_time_1e18_per_ohm_m_s": {"300 K": [1.4, 1.7, 9.3, 68], "600 K": [6.7, 6.8, 10, 65], "900 K": [14, 15, 16, 61]}, "conductivity_over_relaxation_time_by_axis_1e18_per_ohm_m_s": {"best conducting": {"300 K": [2.2, 2.3, 13, 97], "600 K": [9.8, 9.8, 14, 92], "900 K": [21, 21, 23, 87]}, "second": {"300 K": [1.6, 2.1, 12, 86], "600 K": [8.1, 8.2, 13, 81], "900 K": [17, 17, 20, 75]}, "third": {"300 K": [0.5, 0.72, 3.6, 22], "600 K": [2.4, 2.4, 3.6, 21], "900 K": [5.4, 5.4, 5.9, 20]}}, "undoped_seebeck_coefficient_microvolt_per_K": {"300 K": -4, "600 K": -40, "900 K": -53}, "undoped_seebeck_coefficient_with_scattering_by_density_of_states_microvolt_per_K": {"300 K": 54, "600 K": 41, "900 K": 32}, "undoped_seebeck_coefficient_by_axis_microvolt_per_K": {"best conducting": {"300 K": 41, "600 K": -21, "900 K": -39}, "second": {"300 K": -39, "600 K": -61, "900 K": -81}, "third": {"300 K": -101, "600 K": -46, "900 K": -26}}, "undoped_conductivity_over_relaxation_time_1e18_per_ohm_m_s": {"300 K": 1.4, "600 K": 6.7, "900 K": 14}, "undoped_conductivity_over_relaxation_time_by_axis_1e18_per_ohm_m_s": {"best conducting": {"300 K": 2.2, "600 K": 9.8, "900 K": 21}, "second": {"300 K": 1.6, "600 K": 8.0, "900 K": 17}, "third": {"300 K": 0.49, "600 K": 2.4, "900 K": 5.4}}, "undoped_carriers_of_each_sign_per_cm3": {"300 K": 5.4e+18, "600 K": 4e+19, "900 K": 1.1e+20}, "fermi_level_above_the_conduction_band_bottom_eV": {"300 K": [-0.03, -0.01, 0.06, 0.2], "600 K": [-0.05, -0.04, 0.01, 0.18], "900 K": [-0.06, -0.06, -0.02, 0.16]}, "conductivity_mass_in_electron_masses": {"300 K": [0.26, 0.26, 0.3, 0.41], "600 K": [0.35, 0.35, 0.36, 0.44], "900 K": [0.41, 0.41, 0.42, 0.47]}, "seebeck_mass_in_electron_masses": {"300 K": [1.3, 1.4, 1.7, 2.1], "600 K": [1.8, 1.8, 1.9, 2.0], "900 K": [1.9, 1.9, 1.9, 1.9]}, "highest_power_factor_over_relaxation_time_1e10_W_per_m_K2_s": {"300 K": 32, "600 K": 80, "900 K": 120}, "doping_at_that_power_factor_per_cm3": {"300 K": 3e+20, "600 K": 6e+20, "900 K": 1e+21}, "seebeck_coefficient_at_that_power_factor_microvolt_per_K": {"300 K": -116, "600 K": -136, "900 K": -139}, "gap_of_these_bands_eV": 0.03}, "structure": {"cell": {"a": 4.908, "b": 4.296, "c": 9.224, "beta": 100.86}, "sites": [["Sr", "2e", 0.1016, 0.25, 0.2145], ["Sb", "2e", 0.4371, 0.25, 0.8909], ["Sb", "2e", 0.6883, 0.25, 0.4808]], "relaxed_in": "r²SCAN+rVV10", "starting_structure": "a calculated one from the Materials Project"}, "ground_state": {"method": "r²SCAN+rVV10", "program": "dft", "energy_above_hull_meV_per_atom": 0, "magnetic_order": "none"}, "notes_on_the_results": {"notes": ["The undoped crystal's own electrons and holes change the coefficient by 10 μV/K or more up to 10¹⁹ per cm³ at 300 K, up to 10²⁰ at 600 K and up to 10²⁰ at 900 K, and the second set's often at heavier doping and lower temperature too. Those values hang on the gap, and on giving electrons and holes the same relaxation time. r²SCAN usually makes a gap too narrow.", "The bands have a gap of 0.03 eV, against a gap or overlap of under 0.05 eV without spin–orbit coupling. A narrow gap or an overlap can change much with the method, and these results with it.", "Within 0.3 eV of their bottom, the conduction bands have minima at a point near k = (0.48, 0.02, 0.21) (4 valleys), at a point near k = (0.06, 0.42, −0.38) (2 valleys, 0.04 eV higher), at a point near k = (0.02, 0.44, 0) (2 valleys, 0.08 eV higher), at a point near k = (0.19, 0, 0.17) (2 valleys, 0.10 eV higher) and further off at other points. Here k is in the reciprocal axes of the conventional cell. Valleys with a barrier of under 15 meV between them count as one. Where two bands cross, the interpolation can make the crossing look like a valley.", "The sums count the calculated bands' states within 1.2 eV of the band edges, with BoltzTraP2's limit on the Fermi function's argument (fd._FD_XMAX) set to 60. For the second set, our script finds the mean squared velocity at each energy in bins of 0.005 meV, on up to eight randomly shifted k-meshes.", "BoltzTraP2 interpolated the bands from 1,535 k-points that symmetry leaves distinct, and misses further points near the edges by about 2 meV. The crystal's lattice planes lie up to 9.1 Å apart, so each k-point near a band edge was put on a line of 12 across the zone, at right angles to those planes. As a check, the sums were repeated with lines of half as many, and with a Fourier series that is smoother from one line to the next, and on a coarser mesh of the interpolated bands, each time with other random shifts. That changes the given tables of Seebeck coefficients and conductivities by 3% or less, with a coefficient's size taken as at least 86 μV/K and at most 500.", "If the real crystal has a gap, even HSE06 may leave it too narrow or closed, since the structure was relaxed without one, which can move the bonds that set it.", "The undoped values hang on the gap, and the coefficient above all on the assumption that electrons and holes have the same relaxation time. At 300, 600 and 900 K the two sets disagree even in its sign, so the bands alone don't settle it.", "The highest power factor is sought among the dopings of 10¹⁷ to 10²¹ per cm³ that give the coefficient the carriers' own sign, and leave the Fermi level within 0.5 eV of the gap. At 900 K it is still rising at one of those limits.", "The remaining notes are on the crystal's structure and ground state.", "Learned potentials relaxed some other structures of this formula and put them higher, and DFT didn't calculate them, so one may still be lower.", "The ground state's bands, in r²SCAN+rVV10, touch or overlap only slightly, and that functional can close a real gap."]}, "run_times": {"this_property": ["r²SCAN single point, 2 runs (6 atoms): 7 s (48 k-points) and 12 s (216 k-points) on 4 vCPUs (AMD EPYC).", "r²SCAN single point with band energies, 2 runs (6 atoms, 147 k-points): 9 s (bands at 196 k-points) and 19 s (bands at 1,088 k-points) on 16 vCPUs (AMD EPYC).", "r²SCAN single point with band energies, 4 runs (6 atoms, 147 k-points): from 12 s (bands at 44 k-points) to 19 s (bands at 78 k-points) on 4 vCPUs (AMD EPYC), summing to 59 s.", "r²SCAN+SOC single point with band energies, 4 runs (6 atoms, 96 k-points): from 11 s (bands at 60 k-points) to 46 s (bands at 258 k-points) on 16 vCPUs (AMD EPYC), summing to 1.7 min.", "r²SCAN+SOC single point with band energies, 4 runs (6 atoms, 96 k-points): from 98 s to 2.1 min (both of those: bands at 237 k-points) on 4 vCPUs (Intel Xeon), summing to 7.4 min.", "BoltzTraP2, band interpolation and Boltzmann transport, 2 runs (6 atoms, 6 bands, 1,535 irreducible k-points): 90 s to 1.8 min each on 16 vCPUs (AMD EPYC).", "BoltzTraP2, band interpolation and Boltzmann transport, 2 runs (6 atoms, 6 bands): 49 s (1,535 irreducible k-points) and 85 s (1,202 irreducible k-points) on 4 vCPUs (AMD EPYC).", "BoltzTraP2, band interpolation and search for valleys (6 atoms, 6 bands, 592 irreducible k-points): 27 s on 4 vCPUs (AMD EPYC).", "Together these used 2.2 vCPU-hours."]}}